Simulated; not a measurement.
{"formula": "BiMnS2Cl", "space_group": "Pnma", "property": "Bader charges", "method": {"name": "r²SCAN, with Bader's analysis of the density", "program": "our DFT code", "known_error": "In our tests on over 100 crystals, our DFT code's and VASP's mean charges of an element differed by 0.01 e in the median, and by about 0.3 e at most, in perchlorates, where our DFT code's match a calculation with all the electrons."}, "notes": ["A Bader charge is not an oxidation state: in a salt it's usually smaller, and in an alloy it also counts how the atoms share the space.", "Our own script averages the atoms' charges, and gives any maximum of the density on a bond between two like atoms of a non-metal or metalloid to those atoms.", "The values leave out spin–orbit coupling.", "The remaining notes are on the crystal's structure and ground state.", "Without spin–orbit coupling, the gap in r²SCAN of a compound of Pb, Bi or Po can be far wider than the real one, as it is in PbTe and Bi₂Te₃.", "With spin–orbit coupling a gap in r²SCAN is usually too narrow, so it needn't be nearer the real one than the gap without.", "r²SCAN can choose the wrong magnetic order, or give one to a crystal that really has none."], "caution": "The crystal's structure or ground state is in some doubt; see the notes after the results.", "structure": {"cell": {"a": 9.417, "b": 3.889, "c": 12.356}, "sites": [["Bi", "4c", 0.1997, 0.25, 0.0316], ["Mn", "4c", 0.4988, 0.25, 0.7589], ["S", "4c", 0.252, 0.25, 0.6782], ["S", "4c", 0.447, 0.25, 0.3835], ["Cl", "4c", 0.0612, 0.25, 0.3858]], "relaxed_in": "r²SCAN", "starting_structure": "a measured one from the Crystallography Open Database"}, "values": {"mean_charges_e": {"Bi": 1.39, "Mn": 1.34, "S": -0.99, "Cl": -0.75}, "mean_basin_volumes_Å3": {"Bi": 22.7, "Mn": 11.7, "S": 25.6, "Cl": 27.6}}, "ground_state": {"method": "r²SCAN", "program": "our DFT code", "energy_above_hull_meV_per_atom": 0, "magnetic_order": "antiferromagnetic"}, "notes_on_the_results": {"notes": ["The remaining notes are on the crystal's structure and ground state.", "The ground state's band edges weren't searched for again with spin–orbit coupling, so its gap with that may be too wide."]}, "run_times": {"this_property": ["Our DFT code, r²SCAN single point with Bader charges (40 atoms, 54 k-points, spin-polarised): 83 s on 16 vCPUs (AMD EPYC)."]}}